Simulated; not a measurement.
{"subject": "A step of wet etching: the Al–O bond of [Al(OH)₃–OSi(OH)₃]⁻, attacked in water by H₃O⁺ (hydrolysis), with 3 further water molecules", "context": "The cluster is a free molecule that stands for one site of a silicate of Al, with no lattice to hold it. A metal starts with at most four neighbours here, fewer than it has in many solids, and so may react far more easily than its film. Its levels include its uptake of water, which is taken to be fast, so they aren't like for like with a nonmetal's. It can take up only the case's own few waters, which it shares with any second metal, so it may still have too few. The etchant is met in acid baths. Clusters and etchants are crossed systematically, so this needn't be a workable etch, and one step's rate isn't a film's etch rate.", "cluster_smiles": "O[Si](O)(O)[O:2][Al-:1]([OH])([OH])[OH]", "etchant_smiles": "[OH3+:3]", "numbered_atoms": "1 is the centre, 2 leaves it, and 3 or an atom like it attacks. Protons on N, O, S and halogens are free to move, so the names are of the starting forms.", "total_charge": 0, "method": {"search": "A learned potential (OrbMol-v2), with a correction for the solvent that we fitted to DFT, searched at random for the complexes, intermediates and saddles, with protons passing directly or by way of the other molecules. It kept only paths on which the named etchant breaks the named bond, though a water may bind the centre too, and which leave the cluster's other bonds whole. So an attack by another of the molecules, on another bond or on a capping group may be faster. It also left out structures with a further bridge to a metal, which can be much lower. Most of that search ran on a quicker network that we taught to copy the potential, which then refined the lowest. A second search tried more of the waters on each metal, and other ways of sharing them and their protons, at the minima and saddles of the likelier paths, and a third did so again at those that then seemed to decide the barrier. DFT converged those that seemed clearly lower, and ωB97M-V chose among them. B3LYP-D4 binds each of a metal's ligands about 10 kJ/mol more weakly than ωB97M-V. That, and its liking for H₃O⁺, were then allowed for in choosing those forms, the paths and the side wells. All structures are closed shells, so no path by way of radicals, or of the solid's own electrons and holes, was searched.", "structures_and_vibrations": "B3LYP-D4 in PySCF, in a C-PCM continuum of water with SMD's radii (but at least 2 Å for metals), then converged the lowest candidates, followed each saddle downhill to both its ends by relaxations in short steps, and gave the vibrations, by differences of its forces. Its basis is def2-SVP on H to F, and def2-TZVP on heavier atoms without the main groups' f functions, with diffuse functions on N, chalcogens and halogens. Every structure, vibration and energy here is from DFT or beyond. ", "energies": "Final energies are single points by PySCF, in the def2-TZVPD basis with density fitting, in SMD's continuum of water at 25 °C, with SMD18's radii for Br and I and at least 2 Å for each metal. Elements past Kr have def2's scalar-relativistic core potentials, and there is no other relativity, no spin–orbit coupling and no counterpoise correction. The second continuum is C-PCM, with 1.2 times the van der Waals radii (1.32 Å for H, and at least 2.4 Å for metals) and no surface tensions. The values in a vacuum are on the same structures. There most ions with two or more negative charges don't bind their last electrons, which only the basis holds in. CCSD(T) is a composite estimate of its basis limit in a vacuum, with ωB97M-V's solvation energy added: Hartree–Fock in quadruple zeta, MP2's correlation extrapolated from triple and quadruple zeta (both by PySCF), and Psi4's DLPNO-CCSD(T) less its local MP2 in triple zeta, with its normal cut-offs, but for a tight one on pairs and looser ones on triples. The bases are jun-cc-pV(n+d)Z for H, B to F and Al to Cl, cc-pwCVnZ for the d block, and aug-cc-pwCVnZ less its highest diffuse shell for the heavier p block, with core potentials from Cu on. The d block's outer cores and the heavier p block's d shells are correlated, and other cores are frozen. On 14 small reactions of ours, the local approximation was 0.014 eV (0.6% of their mean size) from canonical CCSD(T) on average, and at most 0.04 eV (3%), and bound every complex a little too weakly.", "charges_and_bond_orders": "Charges, Wiberg's bond orders (both in intrinsic atomic orbitals) and frontier levels are ωB97M-V's in SMD. Atoms are numbered by their lines in that point's own structure, and angles are in degrees.", "free_energies": "A free energy adds to each method's energy the zero-point and thermal terms of a rigid rotor and harmonic oscillator, with Grimme's free-rotor entropy for soft modes, at 1 mol/L. Each state is the lowest arrangement that was found for it, with no symmetry number or entropy of conformers, so values are for one bond. Changes of conformer and of hydrogen bonds, the moves of protons away from an intermediate's centre or within the reactants' and products' complexes, and a metal's uptake of water are all taken to be fast.", "barriers_and_rates": "The barrier is the largest rise in free energy along the path, from the separate reactants, their complex, or any intermediate that is reached before that rise's top. B3LYP-D4, with estimated thermal terms, judges which minima off the path are so reached. But where such a minimum seemed deep enough to raise the barrier, and its way in lay within about 30 kJ/mol of that top, ωB97M-V at 25 °C settles it for all methods. Every method's barrier is along the path that is lowest by ωB97M-V, which needn't be its own lowest. Rates are Eyring's, with no tunnelling or recrossing. The continuum is that of pure water at 25 °C at every temperature, which is a rough stand-in for a hot or concentrated bath, and its own entropy is counted in the energy. Bringing molecules together costs a gas's entropy here, so a barrier from the separate reactants probably grows too fast with temperature, by roughly 15 kJ/mol in 100 K, and these rates give no reliable activation energy."}, "known_errors": "These calculations missed their check against measurements, in every method. On 31 measured rates of molecules in water, ωB97M-V's barriers are 13 kJ/mol (17%) off on average, which is over a hundredfold in rate. It orders 49 of 53 clearly different pairs of molecules' rates rightly, but its differences are about as far off as the measured ones are large. Against 19 etch rates of Si, Ge and their compounds, each taken as one site's barrier, it's 27 kJ/mol (30%) off, and orders only 16 of 21 clear pairs rightly, so it doesn't predict selectivities. Its 22 activation energies are 30 kJ/mol (51%) too low on average. No molecule tested an oxidation, fluoride's attack on Si, or any bond of Si or Ge but Si–O, and nothing tested HfO₂, ZrO₂, a low-k film or any III–V compound but AlN. For metals, ωB97M-V's barriers are 15 kJ/mol (29%) too low on average for eight exchanges on dissolved Al and Ga. Against nine etch rates of metals' oxides they are 44 (54%) too low, and order only 8 of 14 clear pairs rightly. Water's own path also runs in such a bath, so a barrier above water's doesn't mean that this etchant slows the step. In our own tests, three new searches in place of the one, with an earlier and less thorough way of following them up, moved 102 barriers by 4 kJ/mol (6%) on average, 13 of them by over 10, and by at most 26. Converging and vibrating the structures again in a triple-zeta basis on every atom moved 21 smaller cases' barriers by 1.2 kJ/mol (1.4%) on average, and by at most 4. The forces leave out the grid's response. Adding it, on a finer grid, moved 34 structures' free energies by 0.3 kJ/mol on average (0.4% of a typical barrier), and by at most 3.", "separate_reactants": {"about": "The zero of every level is the cluster alone at 1 mol/L, and the etchant together with its waters at 1 mol/L, each in the continuum. Its metal has taken up no more water there, so the other levels include any that it then binds.", "cluster": {"centre": "Al2", "centre's_charge": 1.51, "centre's_neighbours": [{"atoms": "Al2–O5", "group": "O(Si), which leaves", "length_ang": 1.773, "bond_order": 0.53, "charge": -1.09, "hydrogen_bonds_accepted": 0}, {"atoms": "Al2–O1", "group": "OH", "length_ang": 1.759, "bond_order": 0.62, "charge": -1.0, "hydrogen_bonds_accepted": 0, "angle_from_the_leaving_atom": 112}, {"atoms": "Al2–O3", "group": "OH", "length_ang": 1.759, "bond_order": 0.62, "charge": -1.0, "hydrogen_bonds_accepted": 0, "angle_from_the_leaving_atom": 113}, {"atoms": "Al2–O4", "group": "OH", "length_ang": 1.779, "bond_order": 0.57, "charge": -0.96, "hydrogen_bonds_accepted": 1, "angle_from_the_leaving_atom": 101}], "highest_filled_eV": -10.406, "lowest_empty_eV": 0.567}, "etchant_with_its_waters": {"molecules": "H₃O⁺ + 3 H₂O", "highest_filled_eV": -12.24, "imaginary_modes_counted_as_real_per_cm": ["30i"]}}, "mechanism": "hydrolysis, in which the metal's uptake of water isn't counted as a step of its own", "lowest_path_found": [{"point": "the reactants' complex", "molecules": "AlSiH₇O₇ + 4 H₂O", "free_energy_at_25_C_kJ_per_mol": {"ωB97M-V": -21.0, "PBE0-D3(BJ)": -28.7, "r²SCAN-D4": -28.8, "LC-ωPBE-D3(BJ)": -18.7, "ωB97M-V in C-PCM": -36.7}, "energy_without_thermal_terms_by_ωB97M-V_kJ_per_mol": -102.9, "centre": "Al6", "centre's_charge": 1.56, "centre's_neighbours": [{"atoms": "Al6–O5", "group": "O(Si), which leaves", "length_ang": 1.734, "bond_order": 0.59, "charge": -1.07, "hydrogen_bonds_accepted": 0}, {"atoms": "Al6–O7", "group": "OH₂", "length_ang": 1.852, "bond_order": 0.41, "charge": -0.76, "hydrogen_bonds_accepted": 0, "angle_from_the_leaving_atom": 106}, {"atoms": "Al6–O8", "group": "OH", "length_ang": 1.748, "bond_order": 0.62, "charge": -0.94, "hydrogen_bonds_accepted": 1, "angle_from_the_leaving_atom": 108}, {"atoms": "Al6–O9", "group": "OH", "length_ang": 1.75, "bond_order": 0.61, "charge": -0.94, "hydrogen_bonds_accepted": 1, "angle_from_the_leaving_atom": 109}]}, {"point": "saddle 1", "what": "Between the two ends of its descents, Al6–O5 breaks.", "unstable_mode_per_cm": "46i", "that_mode_mostly_changes": ["O5–Al6"], "free_energy_at_25_C_kJ_per_mol": {"ωB97M-V": 22.1, "PBE0-D3(BJ)": 18.3, "r²SCAN-D4": 15.1, "LC-ωPBE-D3(BJ)": 26.4, "ωB97M-V in C-PCM": 7.3}, "energy_without_thermal_terms_by_ωB97M-V_kJ_per_mol": -58.2, "centre": "Al6", "centre's_charge": 1.53, "centre's_neighbours": [{"atoms": "Al6–O5", "group": "OH(Si), which leaves", "length_ang": 2.809, "bond_order": 0.1, "charge": -0.88, "hydrogen_bonds_accepted": 0}, {"atoms": "Al6–O7", "group": "OH", "length_ang": 1.753, "bond_order": 0.6, "charge": -0.94, "hydrogen_bonds_accepted": 1, "angle_from_the_leaving_atom": 77}, {"atoms": "Al6–O8", "group": "OH", "length_ang": 1.738, "bond_order": 0.67, "charge": -0.98, "hydrogen_bonds_accepted": 0, "angle_from_the_leaving_atom": 80}, {"atoms": "Al6–O9", "group": "OH", "length_ang": 1.776, "bond_order": 0.54, "charge": -0.89, "hydrogen_bonds_accepted": 2, "angle_from_the_leaving_atom": 81}, {"atoms": "Al6–O13", "group": "OH₂", "length_ang": 1.878, "bond_order": 0.4, "charge": -0.73, "hydrogen_bonds_accepted": 0, "angle_from_the_leaving_atom": 176}]}, {"point": "the products' complex", "molecules": "SiH₄O₄ + AlH₅O₄ + 3 H₂O", "free_energy_at_25_C_kJ_per_mol": {"ωB97M-V": 2.8, "PBE0-D3(BJ)": -6.2, "r²SCAN-D4": -8.2, "LC-ωPBE-D3(BJ)": 4.9, "ωB97M-V in C-PCM": -10.8}, "energy_without_thermal_terms_by_ωB97M-V_kJ_per_mol": -79.3, "centre": "Al6", "centre's_charge": 1.57, "centre's_neighbours": [{"atoms": "Al6–O5", "group": "OH(Si), which leaves", "length_ang": 3.73, "bond_order": 0, "charge": -0.94, "hydrogen_bonds_accepted": 0}, {"atoms": "Al6–O7", "group": "OH", "length_ang": 1.76, "bond_order": 0.59, "charge": -0.93, "hydrogen_bonds_accepted": 1}, {"atoms": "Al6–O8", "group": "OH", "length_ang": 1.736, "bond_order": 0.68, "charge": -0.98, "hydrogen_bonds_accepted": 0}, {"atoms": "Al6–O9", "group": "OH", "length_ang": 1.772, "bond_order": 0.55, "charge": -0.91, "hydrogen_bonds_accepted": 2}, {"atoms": "Al6–O10", "group": "OH₂", "length_ang": 1.83, "bond_order": 0.44, "charge": -0.76, "hydrogen_bonds_accepted": 0}]}], "barrier": {"at_25_C_kJ_per_mol": {"ωB97M-V": 43.1, "PBE0-D3(BJ)": 47.0, "r²SCAN-D4": 43.9, "LC-ωPBE-D3(BJ)": 45.2, "ωB97M-V in C-PCM": 44.0}, "range_over_the_methods_kJ_per_mol": 3.9, "that_range_as_percent_of_ωB97M-V's_barrier": 9, "by_ωB97M-V_it_runs": "from the reactants' complex to saddle 1", "its_parts_by_ωB97M-V_kJ_per_mol": {"energy_in_a_vacuum": 73.1, "the_continuum": -28.4, "zero_point_energy": -3.0, "thermal_enthalpy": -1.4, "minus_T_times_entropy": 2.8}, "the_same_rise_by_the_structures'_B3LYP-D4_kJ_per_mol": 54.1}, "rates": [{"celsius": 25, "barrier_by_ωB97M-V_kJ_per_mol": 43.1, "log10_of_the_rate_per_second_with_1_mol_per_L_of_etchant": {"ωB97M-V": 5.2, "PBE0-D3(BJ)": 4.6, "r²SCAN-D4": 5.1, "LC-ωPBE-D3(BJ)": 4.9, "ωB97M-V in C-PCM": 5.1}}, {"celsius": 80, "barrier_by_ωB97M-V_kJ_per_mol": 43.6, "log10_of_the_rate_per_second_with_1_mol_per_L_of_etchant": {"ωB97M-V": 6.4, "PBE0-D3(BJ)": 5.8, "r²SCAN-D4": 6.3, "LC-ωPBE-D3(BJ)": 6.1, "ωB97M-V in C-PCM": 6.3}}, {"celsius": 160, "barrier_by_ωB97M-V_kJ_per_mol": 53.0, "log10_of_the_rate_per_second_with_1_mol_per_L_of_etchant": {"ωB97M-V": 6.6, "PBE0-D3(BJ)": 7.0, "r²SCAN-D4": 7.4, "LC-ωPBE-D3(BJ)": 6.0, "ωB97M-V in C-PCM": 7.5}}], "net_reaction": {"about": "That bond's reaction with the neutral reagent, between separate molecules in the continuum with no explicit water, each at 1 mol/L but for water, which is pure. Against eight measured equilibria, ωB97M-V's net reactions are 28 kJ/mol (109%) too favourable for the four in which HF replaces a borate's OH, and 6 (47%) off on average for the rest.", "smiles": "O + [OH][Al-]([OH])([OH])[O][Si](O)(O)O >> O[Si](O)(O)O + [OH][Al-]([OH])([OH])[OH]", "free_energy_at_25_C_kJ_per_mol": {"ωB97M-V": 23.9, "PBE0-D3(BJ)": 25.4, "r²SCAN-D4": 25.4, "LC-ωPBE-D3(BJ)": 24.9, "CCSD(T)": 24.9, "ωB97M-V in C-PCM": 31.6}, "energy_without_thermal_terms_by_ωB97M-V_kJ_per_mol": 47.0}, "starts_in_the_search": 11884, "series": ["[M(OH)₃–OSi(OH)₃]⁻, in which what changes is the element M", "[Al(OH)₃–OSi(OH)₃]⁻ with each etchant"], "structures_ang": {"the separate cluster": ["O 1.105 -1.327 -2.375", "Al 0.993 -0.065 -1.155", "O 2.656 0.481 -0.985", "O -0.158 1.234 -1.548", "O 0.311 -0.672 0.365", "Si -0.845 -0.169 1.360", "O -0.302 0.356 2.824", "O -1.900 -1.383 1.733", "O -1.627 1.117 0.699", "H 0.286 -1.773 -2.626", "H 2.823 1.187 -0.347", "H 0.060 1.892 -2.220", "H 0.039 -0.305 3.444", "H -2.213 -1.940 1.004", "H -1.228 1.368 -0.175"], "the reactants' complex": ["O -0.549 -2.268 -0.589", "Si -0.537 -1.091 -1.737", "O -2.068 -0.616 -2.076", "O -0.040 -1.748 -3.167", "O 0.390 0.138 -1.275", "Al 0.693 1.294 -0.018", "O 0.144 0.501 1.563", "O 2.420 1.534 0.108", "O -0.343 2.684 -0.255", "O -2.772 1.604 -0.634", "O -2.444 0.303 1.736", "O 3.557 -0.894 0.531", "O 1.247 -1.882 1.474", "H 0.095 -2.192 0.153", "H 3.213 0.020 0.343", "H 0.743 -2.317 -3.144", "H 0.540 -0.415 1.690", "H 2.760 2.206 0.714", "H -0.290 3.428 0.361", "H -3.480 2.215 -0.889", "H -1.940 2.145 -0.538", "H -2.394 0.183 -1.596", "H -2.718 0.747 0.895", "H -0.862 0.405 1.677", "H -2.715 -0.623 1.635", "H 3.820 -1.249 -0.331", "H 2.155 -1.630 1.144", "H 1.375 -2.483 2.223"], "saddle 1": ["O -1.593 2.903 -0.048", "Si -2.104 1.762 -1.088", "O -2.707 0.419 -0.388", "O -3.268 2.532 -1.945", "O -0.869 1.193 -2.028", "Al 0.848 -0.794 -1.029", "O 1.606 0.690 -0.487", "O 0.830 -1.239 -2.710", "O -0.604 -1.153 -0.071", "O 0.404 2.040 1.491", "O 2.334 -1.846 2.153", "O -0.059 -0.561 2.513", "O 2.097 -2.049 -0.403", "H -0.867 2.624 0.584", "H -1.995 -0.263 -0.219", "H -3.740 2.034 -2.629", "H 2.568 0.676 -0.394", "H 0.211 -0.760 -3.276", "H -0.897 -2.076 -0.111", "H 0.914 1.587 0.766", "H 0.123 1.287 2.051", "H -0.258 1.835 -2.419", "H 1.477 -1.422 2.417", "H 2.372 -2.685 2.638", "H -0.728 -0.906 3.122", "H -0.364 -0.809 1.600", "H 2.232 -2.051 0.612", "H 2.038 -2.971 -0.703"], "the products' complex": ["O 0.547 0.299 2.587", "Si -0.991 -0.198 2.348", "O -1.802 0.840 1.367", "O -1.655 -0.173 3.844", "O -1.054 -1.711 1.729", "Al -0.683 -0.549 -1.796", "O -2.195 0.027 -1.102", "O -0.706 -1.197 -3.407", "O 0.106 -1.717 -0.722", "O 0.309 0.987 -1.711", "O 2.203 -0.736 0.665", "O 2.892 0.842 -1.441", "O -0.380 2.783 0.044", "H 1.220 -0.029 1.939", "H -2.045 0.511 0.445", "H -2.620 -0.194 3.918", "H -2.967 -0.551 -1.177", "H -1.138 -0.693 -4.109", "H 0.268 -2.605 -1.069", "H 1.320 0.930 -1.695", "H -0.666 -1.826 0.821", "H 0.047 1.710 -1.047", "H 2.774 -1.443 1.004", "H 1.493 -1.190 0.133", "H 3.353 0.331 -2.125", "H 2.844 0.246 -0.653", "H 0.395 3.101 0.532", "H -0.870 2.206 0.678"]}, "run_times": ["search by a learned potential (OrbMol-v2) plus a model of solvation (28 atoms): 908 s on 32 vCPUs (AMD EPYC).", "convergence of saddles, with the descents to their ends, by B3LYP-D4 in C-PCM water, in PySCF (28 atoms): 547 s on 8 vCPUs (AMD EPYC).", "relaxation of the lowest candidates by B3LYP-D4 in C-PCM water, in PySCF, 3 runs (15 to 28 atoms): 170 to 393 s each on 8 vCPUs (AMD EPYC).", "search by a learned potential (OrbMol-v2) plus a model of solvation, 5 runs (13 to 28 atoms): 116 to 1,107 s each on 16 vCPUs (AMD EPYC, Intel Xeon).", "vibrations by B3LYP-D4 in C-PCM water, in PySCF, 3 runs (28 atoms): 659 to 801 s each on 32 vCPUs (AMD EPYC).", "def2-TZVPD single points in PySCF, in four functionals in SMD water, and in ωB97M-V also in C-PCM and a vacuum, 3 runs (28 atoms): 572 to 743 s each on 8 vCPUs (AMD EPYC, Intel Xeon).", "vibrations by B3LYP-D4 in C-PCM water, in PySCF (15 atoms): 213 s on 16 vCPUs (AMD EPYC).", "relaxation of the lowest candidates by B3LYP-D4 in C-PCM water, in PySCF, 4 runs (3 to 13 atoms): 17 to 110 s each on 4 vCPUs (AMD EPYC).", "vibrations by B3LYP-D4 in C-PCM water, in PySCF, 4 runs (3 to 13 atoms): 7 to 149 s each on 4 vCPUs (AMD EPYC, Intel Xeon).", "search by a learned potential (OrbMol-v2) plus a model of solvation, 3 runs (3 to 9 atoms): 10 to 208 s each on 4 vCPUs (AMD EPYC).", "def2-TZVPD single points in PySCF, in four functionals in SMD water, and in ωB97M-V also in C-PCM and a vacuum, 5 runs (3 to 15 atoms): 18 to 252 s each on 4 vCPUs (AMD EPYC, Intel Xeon)."]}